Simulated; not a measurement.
{"material": "amorphous Ta₇₀Ti₃₀ oxide", "family": "amorphous high-κ oxides", "design": {"base": "Ta", "second": "Ti", "second_percent": 30, "third": null, "third_percent": 0, "fourth": null, "fourth_percent": 0, "nitrogen": 0}, "nominal_atomic_percent": {"O": 70.15, "Ta": 20.9, "Ti": 8.96}, "method": "One cell of this glass, which learned potentials quenched from the melt and DFT then relaxed. One cell's values scatter about the glass's. Springs kept the hot anions from pairing. So fast a quench leaves more disorder than a real glass has, and the composition may really crystallise or unmix. VASP then calculated the cells in r²SCAN+rVV10 at one k-point, without spin. A learned potential proposes how the ions follow a strain or a field, and directions in which it slides are pinned. That can leave one cell's modulus a fifth too high. The moduli are Voigt's averages, an upper bound. Neighbours are counted within 1.32 times the cation's usual distance to its three nearest anions, and their means are over the cations. The mean bond length averages each kind of bond's median. The formation energy is from the elements' crystals and molecules, with no correction. The electrons' responses are plain r²SCAN's. The spectrum is of independent electrons on a finer mesh, with the empty bands raised by HSE06's shift. Tauc's line is fitted where α is 30,000 to 200,000 per cm, and no gap is given where it ends well below the cells' lowest transitions. The index is at 633 nm, from ε∞ in a finite field, with that spectrum's dispersion.", "check_against_measurements": {"summary": "Against measurements on dense films and bulk glasses of oxides and oxynitrides, this method's mean error, and its root-mean-square error in a change, were: density 1% low and 5% (45 cases); Young's modulus 18% low and 21% (29 cases); index 1% high and 3% (34 cases); dielectric constant κ 3% low and 37% (76 cases); Tauc gap 13% low and 23% (31 cases, and 1 with no value). Over amorphous materials of all sorts, they were 1% high and 2% for 50 bond lengths, and 1% high and 13% for 53 coordination numbers. No formation energy or thermal conductivity was compared.", "properties": {"density": {"bar": "met", "least_change_taken_as_resolved": "12%"}, "Young's modulus": {"bar": "missed, with an error in a change of 21% (23% among films), against a bar of 11% and 64% for predicting no change", "least_change_taken_as_resolved": "26%"}, "refractive index": {"bar": "missed, with an error in a change of 4.1% among films, against a bar of 3.5% and 19% for predicting no change", "least_change_taken_as_resolved": "7%"}, "dielectric constant κ": {"bar": "missed, with an error in a change of 37% (45% among films), against a bar of 15% and 90% for predicting no change", "least_change_taken_as_resolved": "57%"}, "Tauc gap": {"bar": "missed, with an error in a change of 23%, against a bar of 9% and 39% for predicting no change", "least_change_taken_as_resolved": "26%"}, "mean bond length": {"bar": "missed, with an error in a change of 2.7% among films, against a bar of 2% and 22% for predicting no change", "least_change_taken_as_resolved": "4%"}, "mean coordination number": {"bar": "missed, with an error in a change of 13% (15% among films), against a bar of 10% and 69% for predicting no change", "least_change_taken_as_resolved": "17%"}}}, "atoms_in_the_cell": {"O": 68, "Ta": 20, "Ti": 9}, "density_g_per_cm3": 6.607, "youngs_modulus_gpa": 97.561, "mean_coordination": 5.793, "mean_bond_length_angstrom": 1.964, "formation_energy_ev_per_atom": -3.09, "bulk_modulus_gpa": 91.647, "shear_modulus_gpa": 36.883, "failures": [], "structure_from_the_learned_potential": {"cubic_cell_side_angstrom": 10.908, "positions_angstrom": {"O": [[3.202, 7.94, 8.34], [7.396, 9.27, 5.005], [1.347, 0.503, 9.6], [7.612, 5.021, 9.368], [3.147, 6.897, 2.874], [6.93, 4.774, 1.196], [3.896, 9.116, 10.636], [9.703, 7.167, 1.665], [10.868, 3.337, 10.199], [6.028, 7.214, 5.578], [0.688, 2.626, 2.767], [6.964, 7.323, 1.795], [10.218, 10.103, 5.085], [2.504, 10.53, 1.453], [3.46, 2.435, 7.595], [5.575, 6.666, 8.233], [5.27, 0.285, 4.072], [3.445, 6.874, 5.798], [4.245, 6.688, 0.619], [3.772, 4.022, 0.699], [8.806, 2.565, 1.085], [9.827, 4.64, 2.791], [8.622, 2.444, 9.286], [1.029, 4.69, 0.848], [0.392, 1.988, 7.988], [2.661, 4.43, 2.938], [6.507, 9.212, 10.139], [8.985, 2.222, 6.681], [5.106, 0.252, 1.098], [0.011, 1.25, 0.578], [6.708, 0.468, 9.069], [8.529, 8.3, 7.628], [9.292, 4.913, 0.455], [9.476, 7.282, 5.206], [0.667, 4.488, 7.815], [9.943, 4.458, 5.636], [9.024, 8.623, 10.16], [4.071, 10.596, 8.477], [7.657, 5.72, 6.522], [2.517, 5.73, 9.869], [2.36, 9.365, 3.819], [7.936, 1.106, 4.222], [5.915, 1.289, 6.37], [4.404, 9.398, 5.817], [1.641, 3.37, 5.427], [10.724, 6.564, 9.668], [4.722, 9.035, 2.689], [6.154, 2.744, 10.603], [7.94, 10.885, 6.929], [1.2, 8.95, 10.123], [9.38, 10.895, 9.145], [3.867, 1.422, 10.2], [6.389, 3.227, 7.816], [6.143, 9.173, 7.478], [1.616, 7.176, 0.806], [2.346, 0.748, 4.167], [4.179, 2.701, 4.739], [6.598, 3.498, 4.92], [0.86, 6.271, 4.235], [7.967, 5.777, 3.838], [1.93, 0.082, 6.872], [5.999, 2.46, 2.303], [5.34, 5.794, 3.358], [1.281, 8.578, 5.816], [5.082, 4.843, 6.432], [0.026, 1.42, 5.376], [3.488, 1.801, 2.353], [10.758, 9.564, 1.253]], "Ta": [[10.516, 8.006, 0.169], [3.675, 10.688, 2.911], [5.084, 10.525, 10.194], [4.577, 7.846, 7.095], [8.309, 5.877, 1.893], [2.678, 5.573, 1.344], [10.445, 1.483, 9.586], [4.841, 2.93, 6.482], [10.495, 3.367, 1.393], [6.341, 5.407, 4.89], [2.345, 2.786, 3.735], [7.77, 3.68, 10.736], [1.184, 10.42, 5.269], [2.227, 7.496, 4.551], [4.619, 2.366, 0.784], [0.061, 3.085, 6.448], [7.888, 9.614, 8.867], [0.801, 5.035, 9.582], [6.075, 10.287, 5.833], [5.117, 7.306, 2.165]], "Ti": [[9.127, 0.637, 5.499], [2.716, 7.823, 10.165], [1.082, 10.562, 0.423], [6.603, 5.208, 7.911], [10.018, 5.724, 4.424], [2.741, 0.839, 8.366], [7.968, 7.739, 6.021], [6.284, 1.935, 3.913], [7.549, 1.726, 7.878]]}}, "structure_relaxed_by_dft": {"cubic_cell_side_angstrom": 10.89, "positions_angstrom": {"O": [[3.212, 7.905, 8.33], [7.401, 9.238, 4.984], [1.333, 0.486, 9.59], [7.668, 5.027, 9.345], [3.159, 6.905, 2.836], [6.913, 4.758, 1.197], [3.863, 9.114, 10.622], [9.72, 7.139, 1.706], [10.799, 3.325, 10.181], [6.025, 7.213, 5.599], [0.688, 2.628, 2.792], [6.958, 7.324, 1.732], [10.195, 10.07, 4.987], [2.467, 10.484, 1.477], [3.446, 2.436, 7.593], [5.614, 6.669, 8.248], [5.264, 0.299, 4.088], [3.443, 6.866, 5.783], [4.213, 6.689, 0.571], [3.758, 4.028, 0.687], [8.764, 2.546, 1.082], [9.75, 4.596, 2.794], [8.594, 2.423, 9.27], [1.018, 4.649, 0.845], [0.421, 1.964, 7.979], [2.663, 4.436, 2.94], [6.468, 9.169, 10.136], [8.989, 2.199, 6.683], [5.058, 0.26, 1.112], [0.026, 1.271, 0.581], [6.688, 0.457, 9.063], [8.542, 8.28, 7.618], [9.285, 4.905, 0.452], [9.526, 7.268, 5.222], [0.605, 4.474, 7.814], [9.923, 4.434, 5.592], [8.978, 8.595, 10.18], [4.072, 10.587, 8.461], [7.671, 5.709, 6.496], [2.468, 5.72, 9.86], [2.408, 9.354, 3.837], [7.897, 1.089, 4.248], [5.922, 1.295, 6.392], [4.416, 9.391, 5.834], [1.647, 3.364, 5.445], [10.654, 6.576, 9.644], [4.746, 9.043, 2.669], [6.129, 2.746, 10.558], [7.934, 10.852, 6.905], [1.174, 8.937, 10.111], [9.355, 10.857, 9.128], [3.813, 1.418, 10.196], [6.394, 3.238, 7.807], [6.147, 9.171, 7.484], [1.564, 7.152, 0.808], [2.355, 0.755, 4.161], [4.199, 2.704, 4.73], [6.602, 3.505, 4.913], [0.872, 6.238, 4.157], [7.965, 5.847, 3.845], [1.943, 0.054, 6.865], [5.992, 2.461, 2.286], [5.354, 5.838, 3.349], [1.246, 8.54, 5.785], [5.092, 4.855, 6.424], [0.052, 1.376, 5.402], [3.47, 1.815, 2.344], [10.699, 9.568, 1.258]], "Ta": [[10.5, 7.986, 0.19], [3.694, 10.691, 2.889], [5.075, 10.505, 10.166], [4.604, 7.829, 7.07], [8.288, 5.88, 1.889], [2.664, 5.568, 1.343], [10.416, 1.481, 9.56], [4.843, 2.941, 6.497], [10.47, 3.341, 1.397], [6.34, 5.416, 4.887], [2.354, 2.786, 3.749], [7.759, 3.667, 10.712], [1.193, 10.406, 5.247], [2.222, 7.481, 4.534], [4.603, 2.368, 0.77], [0.055, 3.087, 6.451], [7.867, 9.57, 8.872], [0.741, 5.039, 9.59], [6.095, 10.28, 5.812], [5.112, 7.318, 2.115]], "Ti": [[9.132, 0.598, 5.471], [2.705, 7.807, 10.129], [1.062, 10.543, 0.433], [6.636, 5.224, 7.919], [10.013, 5.718, 4.392], [2.72, 0.838, 8.36], [8.003, 7.72, 6.01], [6.268, 1.954, 3.906], [7.536, 1.709, 7.851]]}}, "run_times": ["melt and quench on the learned potential PET-MAD-S 1.6, 6 runs (97 to 104 atoms): 3,401 to 8,695 s each on 4 vCPUs (AMD EPYC, Intel Xeon).", "r²SCAN+rVV10 relaxation in VASP, 6 runs (97 to 104 atoms): 740 to 1,775 s each on 16 vCPUs (AMD EPYC, Intel Xeon).", "r²SCAN response to a field in VASP, 4 runs (97 to 104 atoms): 1,808 to 2,988 s each on 16 vCPUs (AMD EPYC).", "r²SCAN response to a field in VASP (again, by damped steps, as the Born charges had missed their sum rule) (97 atoms): 1,974 s on 16 vCPUs (Intel Xeon).", "r²SCAN+rVV10 force constants in VASP, 4 runs (97 to 104 atoms): 536 to 930 s each on 16 vCPUs (AMD EPYC, Intel Xeon).", "r²SCAN+rVV10 elastic constants in VASP, 6 runs (97 to 104 atoms): 942 to 1,780 s each on 16 vCPUs (AMD EPYC, Intel Xeon).", "HSE06 levels in VASP, 4 runs (97 to 104 atoms): 208 to 321 s each on 16 vCPUs (AMD EPYC, Intel Xeon).", "r²SCAN optical spectrum in VASP, 4 runs (97 to 104 atoms): 581 to 974 s each on 16 vCPUs (AMD EPYC, Intel Xeon)."]}